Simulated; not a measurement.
{"molecule": "GaCl2(OSiMe3)", "what": "The cross section and rate for the ionisation of dichloro(trimethylsiloxo)gallium by electrons, with its polarisability, in the gas", "formula": "C3H9Cl2GaOSi", "ligands": {"OSiMe3": "trimethylsiloxo"}, "about": "Each species is calculated as one molecule in vacuum, in its lowest form found. Molecules are chosen to fill series, and some have never been made.", "series": ["The ions of MCl2(OSiMe3), in the gas", "The ions of Ga(OSiMe3)X2, in the gas", "The ions of GaCl2X, in the gas"], "method": {"structure": "The lowest form found of the neutral, a singlet, from starts that the learned potential OrbMol-v2 proposed. It was relaxed in ωB97X-D3(BJ), in PySCF.", "cross_section": "The binary-encounter-Bethe (BEB) model of Kim and Rudd (Phys. Rev. A 50, 3954), a formula with no fitted constant, on the binding and kinetic energies of Hartree–Fock orbitals from PySCF 2.15.1. Those are in def2-TZVP. The level with the largest share (96%) of the orbital that ωB97X-D3(BJ)'s ion lacks is moved to ωB97M-V's vertical ionisation energy, as is any that lies above that, and the others keep Hartree–Fock's energies, which are often too deep. The rates depend strongly on those levels, so they're rougher than the peak. It's the total over all the ions that a collision gives, but leaves out excitation followed by autoionisation. Orbitals of like energies are listed together. Atoms beyond Ne have that basis uncontracted, and SBKJC core potentials, after Huo and Kim (Chem. Phys. Lett. 319, 576). Ionisation from those cores is left out.", "on_G₀W₀'s_levels": "The same sum, on ωB97X-D3(BJ)'s orbitals in that basis, with their binding energies from PySCF's G₀W₀ (density-fitted, by analytic continuation), and with no level moved. Each estimates a band of the photoelectron spectrum, without spin–orbit coupling, though beyond about 20 eV a real band often breaks up into satellites. Levels that DFT puts deeper than 40 eV only keep DFT's energies, and are marked so. A level's make-up is Löwdin's, in the free atoms' orbitals.", "dipole_and_polarisability": "ωB97M-V without its VV10 term, in PySCF, with all electrons in x2c-TZVPPall and diffuse functions. The polarisability is the electronic part alone, from the dipole in small static fields."}, "checks_against_measurements": ["On 13 measured peak cross sections of main-group molecules (etchants, CO2 and halides of Si, Ga, Ge and Sn), BEB on Hartree–Fock's levels is off by a mean of 1.54 Å² (20.6%), and it misses the limits that were set beforehand (20% in values, 50% in their differences, and 85% of those with the right sign). Its mean signed error is -9.8%, and its largest is 3.71 Å². Its differences between related molecules are 38% off, and 10 of the 11 that are clearly not zero have the right sign. On those 13, BEB on G₀W₀'s levels is off by 22.7%, and misses the limits too. On 7 more (alcohols, oxides of nitrogen and C2H2), which are too few to judge, the two are off by 12.5% and 20.6%, or 16.1% and 19.5% with a rough value for SiMe4.", "The rates, and the cross sections away from the peak, aren't checked.", "On 240 measured photoelectron bands up to 20 eV, of 50 small closed-shell molecules with no metal (matched in order), G₀W₀ is off by a mean of 0.24 eV (1.6%) and at most 1.0 eV, which passes the limit of 3% that was set beforehand. On 58 measured first bands of closed shells, many with heavy atoms, G₀W₀ is off by a mean of 0.15 eV (1.3%) and at most 0.5 eV, which passes the limit of 3% that was set beforehand. Radicals' aren't checked.", "On 16 measured polarisabilities (of hydrides, halides, three metallocenes and OsO4), ωB97M-V is off by a mean of 0.31 Å³ (3.6%), which passes the limit of 6% that was set beforehand, as do its trends. It had no case like this one, so this counts as unchecked."], "vertical_ionisation_energy_eV": {"ωB97M-V": 10.34, "PBE0-D3(BJ)": 10.03, "r²SCAN-D4": 9.76, "B2GP-PLYP-D3(BJ)": 10.32}, "Hartree–Fock_orbitals_[binding_eV,kinetic_eV,electrons]": [[11.6, 34.1, 4, "moved to the ionisation energy"], [12.8, 25.2, 4], [13.0, 28.9, 2], [13.2, 25.6, 2], [13.6, 40.6, 2], [14.1, 40.4, 2], [14.5, 26.6, 2], [14.5, 31.4, 4], [15.1, 28.6, 4], [15.6, 30.4, 2], [15.7, 25.8, 4], [16.6, 30.5, 2], [18.9, 42.1, 2], [25.2, 33.0, 4], [26.3, 30.1, 2], [29.5, 31.7, 4], [33.2, 288.6, 2], [34.0, 343.1, 8], [36.2, 130.3, 2], [125.1, 166.7, 6], [181.0, 88.5, 2], [304.8, 435.9, 6], [559.3, 794.4, 2]], "BEB_cross_section_Å²": {"12 eV": 0.395, "15 eV": 1.94, "20 eV": 6.89, "30 eV": 13.9, "50 eV": 19.7, "70 eV": 21.1, "100 eV": 20.6, "200 eV": 16.5, "500 eV": 9.85, "1000 eV": 6.04}, "its_peak": {"eV": 76, "Å²": 21.1}, "BEB_rate_coefficient_for_Maxwellian_electrons_m³_per_s": {"kT = 2 eV": {"value": 3.1e-16, "with_the_methods'_highest_and_lowest_ionisation_energies": [3.1e-16, 3.9e-16]}, "kT = 3 eV": {"value": 3.1e-15, "with_the_methods'_highest_and_lowest_ionisation_energies": [3.1e-15, 3.5e-15]}, "kT = 5 eV": {"value": 2.3e-14, "with_the_methods'_highest_and_lowest_ionisation_energies": [2.3e-14, 2.5e-14]}, "kT = 10 eV": {"value": 1.4e-13, "with_the_methods'_highest_and_lowest_ionisation_energies": [1.4e-13, 1.4e-13]}}, "on_G₀W₀'s_levels": {"G₀W₀_levels_[binding_eV,kinetic_eV,electrons,make-up]": [[10.8, 38.0, 4, "57% C 2p"], [12.1, 26.2, 4, "98% Cl 3p"], [12.3, 32.7, 4, "72% Cl 3p"], [12.4, 47.8, 2, "44% O 2p, 25% Cl 3p"], [12.9, 36.0, 2, "32% O 2p, 26% Cl 3p"], [13.5, 33.3, 2, "32% C 2p, 26% Cl 3p"], [13.6, 30.1, 2, "44% Cl 3p, 24% C 2p"], [13.7, 27.2, 2, "58% C 2p, 39% H 1s"], [14.2, 28.4, 4, "50% C 2p, 30% H 1s"], [14.7, 26.4, 6, "48% C 2p, 25% H 1s"], [15.4, 28.4, 2, "33% Cl 3p, 23% C 2p"], [17.2, 41.2, 2, "44% O 2p"], [22.2, 33.8, 4, "52% C 2s, 37% H 1s"], [23.1, 32.3, 2, "48% C 2s, 32% H 1s"], [24.9, 101.2, 2, "65% Cl 3s, 23% Ga 3d"], [25.4, 113.3, 2, "60% Cl 3s, 26% Ga 3d"], [27.3, 314.1, 2, "85% Ga 3d"], [27.9, 262.4, 4, "76% Ga 3d, 20% Cl 3s"], [28.0, 353.4, 4, "100% Ga 3d"], [30.3, 95.7, 2, "68% O 2s"], [107.0, 165.5, 6, "100% Ga 3p", "DFT's"], [157.8, 87.8, 2, "99% Ga 3s", "DFT's"], [278.9, 435.5, 6, "99% C 1s", "DFT's"], [522.9, 793.9, 2, "100% O 1s", "DFT's"]], "BEB_cross_section_Å²": {"12 eV": 0.253, "15 eV": 2.57, "20 eV": 8.16, "30 eV": 15.7, "50 eV": 21.9, "70 eV": 23.1, "100 eV": 22.5, "200 eV": 18.0, "500 eV": 10.7, "1000 eV": 6.6}, "its_peak": {"eV": 74, "Å²": 23.2}, "BEB_rate_coefficient_for_Maxwellian_electrons_m³_per_s": {"kT = 2 eV": 3.6e-16, "kT = 3 eV": 3.6e-15, "kT = 5 eV": 2.7e-14, "kT = 10 eV": 1.5e-13}, "agreement": "Its first level, at 10.73 eV, is 4% above ωB97M-V's vertical ionisation energy without its spin–orbit shift. Its peak is 10% above that on Hartree–Fock's levels, and its rate at kT = 3 eV is 18% above theirs."}, "in_ωB97M-V": {"dipole_moment_D": 1.65, "mean_polarisability_Å³": 17.5}, "atoms_in_ωB97X-D3(BJ)_Å": "Ga 0.000 0.000 0.000; Cl -1.021 -0.511 -1.774; Cl 0.510 2.031 0.337; C 0.244 -0.032 3.768; Si 1.203 -1.150 2.622; C 2.918 -0.465 2.344; C 1.282 -2.885 3.294; O 0.411 -1.237 1.162; H 0.183 0.992 3.365; H 0.730 0.026 4.756; H -0.782 -0.405 3.920; H 2.875 0.556 1.931; H 3.490 -1.096 1.646; H 3.479 -0.418 3.292; H 0.271 -3.299 3.435; H 1.829 -3.549 2.607; H 1.797 -2.905 4.269", "run_times": ["ωB97X-D3(BJ) relaxations of a neutral species, with its vibrations, and its single points in four functionals and with spin–orbit coupling, and its ions at that structure, its Hartree–Fock orbitals and its dipole in small fields, in PySCF (17 atoms): 1,341 s on 8 vCPUs (Intel Xeon).", "ωB97X-D3(BJ) single points of a neutral and its cation, with the neutral's Hartree–Fock orbitals and G0W0 levels, in PySCF (17 atoms): 659 s on 8 vCPUs (AMD EPYC)."]}